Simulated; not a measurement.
{"formula": "C2H6P2S6", "space_group": "P2_1/c", "property": "relaxed structure and formation energy", "method": {"name": "r²SCAN+rVV10", "program": "dft", "known_error": "On molecular and organic crystals with hydrogen in our tests, none with a Hubbard U, it put 14 formation energies 0.1 eV per atom below their measured enthalpies, and made volumes 5% too small, on average. Its competing phases and elements may have used any of our builds. Put on one zero, their energies agreed within 0.13 meV per atom in nine of ten, but about one magnetic run in fifty ended in another state."}, "notes": ["A learned potential took the relaxation's first steps, and DFT finished it. No distortion of lower symmetry was looked for, except any that an order of spins or orbitals brings, so the crystal may be unstable against one.", "The hull is built from a list of measured and predicted phases of these elements, in the same method. Most of those were relaxed by a learned potential and then loosely by DFT, which in a few left the potential's cell as it was.", "The formation energy leaves out zero-point energy, which matters with so much hydrogen.", "The cohesive energy is relative to free atoms, and not to free molecules.", "The groups are judged by their atoms' distances, and leave out bonds to metals.", "A label such as H1 counts that element's sites, in the structure's order.", "In a crystal of molecules, the gap in r²SCAN+rVV10 was typically 35 to 45% narrower than by G₀W₀ in our tests."], "structure": {"cell": {"a": 8.619, "b": 8.121, "c": 7.65, "beta": 110.29}, "sites": [["C", "4e", 0.2036, 0.2299, 0.3821], ["H", "4e", 0.1111, 0.1574, 0.4156], ["H", "4e", 0.3216, 0.2215, 0.4969], ["H", "4e", 0.2161, 0.1852, 0.2535], ["P", "4e", 0.3389, 0.5826, 0.4368], ["S", "4e", 0.1278, 0.0601, 0.8544], ["S", "4e", 0.2668, 0.6901, 0.9096], ["S", "4e", 0.4997, -0.0003, 0.2027]], "relaxed_in": "r²SCAN+rVV10", "before_relaxation": {"source": "a calculated one from the Materials Project", "space_group": "P2_1/c", "cell": {"a": 8.907, "b": 8.44, "c": 8.604, "beta": 110.67}, "sites": [["C", "4e", 0.2118, 0.2362, 0.3933], ["H", "4e", 0.1033, 0.1622, 0.3522], ["H", "4e", 0.2807, 0.2119, 0.5244], ["H", "4e", 0.2845, 0.2111, 0.3166], ["P", "4e", 0.3426, 0.5789, 0.4423], ["S", "4e", 0.1381, 0.0618, 0.8654], ["S", "4e", 0.276, 0.7017, 0.9194], ["S", "4e", 0.4989, 0.0012, 0.1809]]}}, "values": {"formation_energy_eV_per_atom": -0.203, "energy_above_hull_meV_per_atom": 13, "cohesive_energy_eV_per_atom": 3.64, "band_gap_eV": 2.29, "gap_is_direct": false, "least_direct_gap_eV": 2.32, "density_g_per_cm3": 1.88, "volume_Å3_per_atom": 15.69, "magnetic_order": "none", "covalent_groups_of_non_metals_per_formula_unit": {"C2H6P2S6": 1}, "dimensions_of_bonding": 0, "is_polar": false, "nearest_neighbours_Å": {"C–H": 1.09, "C–S": 1.81, "P–S": 1.94}, "neighbours": {"C": "3 H at 1.09 Å and 1 S at 1.81 Å", "H1, H2 and H3": "1 C at 1.09 Å", "P": "4 S (1 at 1.94, 1 at 2.06 and 2 at 2.13 Å)", "S1": "1 C at 1.81 Å and 1 P at 2.06 Å (C–S–P 104°)", "S2": "1 P at 1.94 Å", "S3": "2 P at 2.13 Å (87° apart)"}, "lowest_mixture_of_other_formulas": [{"formula": "CH4", "space_group": "I-43m", "share_of_atoms": 0.469, "formation_energy_eV_per_atom": -0.258, "structure_is_from": "the Materials Project"}, {"formula": "P2S7", "space_group": "P-1", "share_of_atoms": 0.281, "formation_energy_eV_per_atom": -0.174, "structure_is_from": "the Materials Project"}, {"formula": "P4S10", "space_group": "P-1", "share_of_atoms": 0.219, "formation_energy_eV_per_atom": -0.209, "structure_is_from": "the Materials Project"}, {"formula": "C", "share_of_atoms": 0.031}], "energy_above_that_mixture_meV_per_atom": 13}, "notes_on_the_results": {"notes": ["Through its 4 S, P shares an edge with 1 P. That count leaves out C.", "The strongest bonds, judged by their lengths, form separate C₂H₆P₂S₆ groups, and the shortest contact between those is H–H at 2.55 Å. Between atoms other than H it is S–S at 3.33 Å.", "The formation energy is relative to graphite, H₂ molecules, black P (measured enthalpies usually start from red P or else from white P, which lies higher) and orthorhombic S₈.", "No moments survive from a start with parallel spins.", "The band gap is indirect, from Γ to the zone-boundary point k = (0.5, 0, 0). The least direct gap lies at the zone-boundary point k = (0.5, 0, 0). Here k is in the reciprocal axes of the conventional cell."]}, "run_times": {"relaxation_and_ground_state": ["The learned potential PET-MAD, first guess at the structure, which DFT may not use (32 atoms): 21 s on 4 vCPUs (AMD EPYC).", "r²SCAN+rVV10 single point (32 atoms, 3×3×3 k-mesh, spin-polarised): 9 s on 16 vCPUs (AMD EPYC).", "r²SCAN+rVV10 relaxation, 3 runs (32 atoms): from 8 s (3×3×3 k-mesh, 2 steps) to 25 s (3×3×3 k-mesh, 14 steps) on 16 vCPUs (AMD EPYC), summing to 42 s.", "r²SCAN+rVV10 single point with band energies, 3 runs (32 atoms, 3×3×3 k-mesh): from 8 s (bands at 21 k-points) to 17 s (bands at 88 k-points) on 16 vCPUs (AMD EPYC), summing to 37 s.", "Together these used 25 vCPU-minutes."]}}